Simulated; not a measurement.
{"formula": "Sr3OsN3", "space_group": "P6_3/m", "property": "a calculation that gave no result", "of": {"calculation": "magnetocrystalline anisotropy", "settings": {"functional": "r2SCAN", "self-consistent": true}}, "method": {"name": "magnetocrystalline anisotropy, for the crystal as relaxed in r²SCAN", "program": "dft"}, "notes": ["The remaining notes are on the crystal's structure and ground state.", "The magnetic orders were compared without spin–orbit coupling, which is strong on Os, and can change which is lowest.", "r²SCAN can choose the wrong magnetic order, or give one to a crystal that really has none."], "caution": "The crystal's structure or ground state is in some doubt; see the notes after the results.", "structure": {"cell": {"a": 7.769, "c": 5.315}, "sites": [["Sr", "6h", 0.3569, 0.0966, 0.25], ["Os", "2c", "1/3", "2/3", 0.25], ["N", "6h", 0.1072, 0.6897, 0.25]], "relaxed_in": "r²SCAN", "starting_structure": "a calculated one from the Materials Project"}, "ground_state": {"method": "r²SCAN", "program": "dft", "energy_above_hull_meV_per_atom": 0, "magnetic_order": "antiferromagnetic"}, "notes_on_the_results": {"notes": ["The anisotropy is not settled, since letting the spins cant changes it by more than their canting explains, as where the runs fill the orbitals in different ways. The finest k-mesh has 80 points, with a smearing of 0.05 eV.", "The remaining notes are on the crystal's structure and ground state.", "Calculated moments can open a gap as narrow as this crystal's in one that is really a metal, as r²SCAN's do in TaSe₂, though a real gap may also be wider."]}, "run_times": {"this_calculation": ["r²SCAN single point with force-theorem magnetic anisotropy, stopped by an error (14 atoms, 80 k-points, spin-polarised): 40 s on 16 vCPUs (Intel Xeon).", "r²SCAN single point (14 atoms, 80 k-points, spin-polarised): 49 s on 4 vCPUs (Intel Xeon).", "pymatgen, Ewald sums of magnetic dipoles: 1 s on 4 vCPUs (Intel Xeon).", "r²SCAN+SOC single point, 4 runs (14 atoms, 80 k-points): 2.0 to 3.6 min each on 16 vCPUs, summing to 9.9 min.", "Together these used 2.9 vCPU-hours."]}}